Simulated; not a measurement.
{"material": "amorphous Al₀.₅Ge₀.₅O₁.₂₇N₀.₃₂ on GaN", "family": "amorphous insulators on GaN and silicon carbide", "design": {"channel": "GaN", "host": "Al", "guest": "Ge", "share": 0.5, "nitrogen": 0.2}, "what": "one periodic stack of amorphous Al₀.₅Ge₀.₅O₁.₂₇N₀.₃₂ and GaN(0001), with two interfaces", "formula": "Al25Ga120Ge25H18N137O71", "method": "Quenched from the melt with the learned potential PET-MAD, and partly relaxed in r²SCAN with the channel's inner planes held. The barriers use this stack's line-up, HSE06 edges for the channel, and dielectric-dependent PBE0 edges for the vibrating glass. The channel is two mirrored halves, whose backs are capped with hydrogen and face each other across a gap.", "check_against_measurements": {"summary": "Barriers for holes were compared with 18 photoemission values from three groups, mostly of simple oxides on GaN. A change of insulator within one group's values was 0.63 eV off, against 1.03 eV for predicting no change, but among the metal oxides alone it was hardly better than predicting no change. Barriers for electrons failed the same check (1.6 eV off, no better than no change), and oxynitrides, the interface's own dipole and the other properties are unchecked.", "properties": {"barrier for holes": {"bar": "missed, with an error in a change of 0.63 eV, where 0.5 was allowed and predicting no change gives 1.03", "least_change_taken_as_resolved": "0.65 eV"}}, "failed": {"barrier for electrons": "an error in a change of 1.63 eV, against a bar of 0.50 and 1.60 for predicting no change"}}, "known_limit": "Against 12 measured cases on GaN and SiC, ten of this method's conduction edges were within about 0.8 eV, as often high as low. MgO's was about 3 eV too low, and that of an oxide of Al and Ti 1.5 eV too high. So a change in the barrier for electrons between insulators was no better than predicting none.", "caveats": ["By our own rule, a cell is partly crystallised if its cations' strongest Bragg peak is over half a perfect crystal's. Glassy ones have 0.15 to 0.4 of it, and some lie between.", "The hybrid's gaps of these glasses can miss those of real films by about 2 eV either way. Silica's is 9.9 eV against a measured 8.9 (Afanas'ev and Stesmans, 2000), and MgO's barriers on GaN are 2.3 eV for holes and 0.1 for electrons, against a measured 1.2 and 2.8 (Supardan and colleagues, 2019)."], "against_photoemission": "This very pair wasn't compared. In the check's Al₂O₃ on GaN, the insulator's conduction edge over the channel's valence edge is 0.13 eV above the median of 3 series of measurements (whose values span 0.8 eV), and the barrier for holes is within 0.1 eV of the median of 2 series of measurements (whose values span 0.8 eV). In the check's Al₀.₆₄Ti₀.₃₆O₁.₆₈ on GaN, the insulator's conduction edge over the channel's valence edge is 1.55 eV above one group's measured value, and the barrier for holes is 0.66 eV above one group's measured value. Nitrogen moves the valence edge, and this design may miss by another amount.", "quench_ps": 14.1, "partly_crystallised": false, "strongest_bragg_peak_of_the_cations": 0.244, "barriers_ev": {"electrons": 0.626, "holes": 1.716}, "r2scan_gap_at_one_k_point_ev": 1.716, "largest_force_left_ev_angstrom": 0.069, "structure_from_learned_potential": {"lattice_angstrom": [[9.567, 5.524, 0.0], [-9.567, 5.524, 0.0], [0.0, 0.0, 48.305]], "sites_fractional": [["Ga", 0.0058, 0.4918, 0.5814], ["Ga", 0.1718, 0.8304, 0.5801], ["Ga", 0.0033, 0.9983, 0.5785], ["Ga", 0.1774, 0.3327, 0.5788], ["Ga", 0.3331, 0.663, 0.5812], ["Ga", 0.3379, 0.1666, 0.5813], ["Ga", 0.5143, 0.5081, 0.5827], ["Ga", 0.6614, 0.829, 0.5804], ["Ga", 0.5072, 0.9993, 0.578], ["Ga", 0.6702, 0.329, 0.5818], ["Ga", 0.8443, 0.6626, 0.5844], ["Ga", 0.8391, 0.1647, 0.58], ["N", 0.1663, 0.6607, 0.5667], ["N", 0.3384, 0.0009, 0.5678], ["N", 0.1746, 0.1653, 0.5662], ["N", 0.3452, 0.5016, 0.5674], ["N", 0.4982, 0.8288, 0.5666], ["N", 0.5055, 0.3348, 0.5693], ["N", 0.6809, 0.6726, 0.5682], ["N", 0.8307, 0.9944, 0.5679], ["N", 0.6742, 0.1675, 0.5663], ["N", 0.8371, 0.4945, 0.5686], ["N", 0.0036, 0.8309, 0.5679], ["N", 0.0073, 0.3289, 0.5669], ["Ga", 0.1664, 0.6654, 0.527], ["Ga", 0.3334, 0.0003, 0.5271], ["Ga", 0.1683, 0.1669, 0.5264], ["Ga", 0.3359, 0.5009, 0.5273], ["Ga", 0.4993, 0.832, 0.5266], ["Ga", 0.5009, 0.3341, 0.528], ["Ga", 0.6692, 0.6674, 0.5278], ["Ga", 0.8322, 0.9991, 0.5271], ["Ga", 0.6681, 0.1678, 0.5266], ["Ga", 0.8339, 0.4995, 0.528], ["Ga", 0.9995, 0.8316, 0.5275], ["Ga", 0.0009, 0.3334, 0.5268], ["N", 0.0, 0.5, 0.5138], ["N", 0.1667, 0.8333, 0.5138], ["N", 0.0, 0.0, 0.5138], ["N", 0.1667, 0.3333, 0.5138], ["N", 0.3333, 0.6667, 0.5138], ["N", 0.3333, 0.1667, 0.5138], ["N", 0.5, 0.5, 0.5138], ["N", 0.6667, 0.8333, 0.5138], ["N", 0.5, 0.0, 0.5138], ["N", 0.6667, 0.3333, 0.5138], ["N", 0.8333, 0.6667, 0.5138], ["N", 0.8333, 0.1667, 0.5138], ["Ga", 0.0, 0.5, 0.4733], ["Ga", 0.1667, 0.8333, 0.4733], ["Ga", 0.0, 0.0, 0.4733], ["Ga", 0.1667, 0.3333, 0.4733], ["Ga", 0.3333, 0.6667, 0.4733], ["Ga", 0.3333, 0.1667, 0.4733], ["Ga", 0.5, 0.5, 0.4733], ["Ga", 0.6667, 0.8333, 0.4733], ["Ga", 0.5, 0.0, 0.4733], ["Ga", 0.6667, 0.3333, 0.4733], ["Ga", 0.8333, 0.6667, 0.4733], ["Ga", 0.8333, 0.1667, 0.4733], ["N", 0.1667, 0.6667, 0.4601], ["N", 0.3333, 1.0, 0.4601], ["N", 0.1667, 0.1667, 0.4601], ["N", 0.3333, 0.5, 0.4601], ["N", 0.5, 0.8333, 0.4601], ["N", 0.5, 0.3333, 0.4601], ["N", 0.6667, 0.6667, 0.4601], ["N", 0.8333, 1.0, 0.4601], ["N", 0.6667, 0.1667, 0.4601], ["N", 0.8333, 0.5, 0.4601], ["N", 0.0, 0.8333, 0.4601], ["N", 1.0, 0.3333, 0.4601], ["Ga", 0.1667, 0.6667, 0.4195], ["Ga", 0.3333, 1.0, 0.4195], ["Ga", 0.1667, 0.1667, 0.4195], ["Ga", 0.3333, 0.5, 0.4195], ["Ga", 0.5, 0.8333, 0.4195], ["Ga", 0.5, 0.3333, 0.4195], ["Ga", 0.6667, 0.6667, 0.4195], ["Ga", 0.8333, 1.0, 0.4195], ["Ga", 0.6667, 0.1667, 0.4195], ["Ga", 0.8333, 0.5, 0.4195], ["Ga", 0.0, 0.8333, 0.4195], ["Ga", 1.0, 0.3333, 0.4195], ["N", 0.0, 0.5, 0.4063], ["N", 0.1667, 0.8333, 0.4063], ["N", 0.0, 0.0, 0.4063], ["N", 0.1667, 0.3333, 0.4063], ["N", 0.3333, 0.6667, 0.4063], ["N", 0.3333, 0.1667, 0.4063], ["N", 0.5, 0.5, 0.4063], ["N", 0.6667, 0.8333, 0.4063], ["N", 0.5, 0.0, 0.4063], ["N", 0.6667, 0.3333, 0.4063], ["N", 0.8333, 0.6667, 0.4063], ["N", 0.8333, 0.1667, 0.4063], ["Ga", 0.0, 0.5, 0.3658], ["Ga", 0.1667, 0.8333, 0.3658], ["Ga", 0.0, 0.0, 0.3658], ["Ga", 0.1667, 0.3333, 0.3658], ["Ga", 0.3333, 0.6667, 0.3658], ["Ga", 0.3333, 0.1667, 0.3658], ["Ga", 0.5, 0.5, 0.3658], ["Ga", 0.6667, 0.8333, 0.3658], ["Ga", 0.5, 0.0, 0.3658], ["Ga", 0.6667, 0.3333, 0.3658], ["Ga", 0.8333, 0.6667, 0.3658], ["Ga", 0.8333, 0.1667, 0.3658], ["N", 0.1667, 0.6667, 0.3525], ["N", 0.3333, 1.0, 0.3525], ["N", 0.1667, 0.1667, 0.3525], ["N", 0.3333, 0.5, 0.3525], ["N", 0.5, 0.8333, 0.3525], ["N", 0.5, 0.3333, 0.3525], ["N", 0.6667, 0.6667, 0.3525], ["N", 0.8333, 1.0, 0.3525], ["N", 0.6667, 0.1667, 0.3525], ["N", 0.8333, 0.5, 0.3525], ["N", 0.0, 0.8333, 0.3525], ["N", 1.0, 0.3333, 0.3525], ["H", 0.3333, 1.0, 0.3314], ["H", 0.1667, 0.1667, 0.3314], ["H", 0.3333, 0.5, 0.3314], ["H", 0.5, 0.8333, 0.3314], ["H", 0.6667, 0.6667, 0.3314], ["H", 0.6667, 0.1667, 0.3314], ["H", 0.8333, 0.5, 0.3314], ["H", 0.0, 0.8333, 0.3314], ["H", 1.0, 0.3333, 0.3314], ["Ga", 0.0036, 0.4954, 0.0005], ["Ga", 0.1722, 0.8361, 0.0013], ["Ga", 0.9943, 0.9998, 0.995], ["Ga", 0.1686, 0.3347, 0.0026], ["Ga", 0.3334, 0.6701, 0.0001], ["Ga", 0.3352, 0.17, 0.0014], ["Ga", 0.5036, 0.5052, 0.9983], ["Ga", 0.6691, 0.8312, 0.9999], ["Ga", 0.5034, 0.0031, 0.9995], ["Ga", 0.6711, 0.3362, 0.0014], ["Ga", 0.8439, 0.6665, 0.9983], ["Ga", 0.8311, 0.1646, 0.0015], ["N", 0.1689, 0.6679, 0.0146], ["N", 0.3374, 0.0043, 0.0134], ["N", 0.1636, 0.1625, 0.0121], ["N", 0.3374, 0.5046, 0.0134], ["N", 0.5041, 0.8372, 0.0127], ["N", 0.5016, 0.3387, 0.0133], ["N", 0.6732, 0.6643, 0.0125], ["N", 0.8334, 0.9971, 0.0134], ["N", 0.6651, 0.167, 0.0143], ["N", 0.8384, 0.5005, 0.0135], ["N", 0.005, 0.8403, 0.0122], ["N", 0.0004, 0.3296, 0.0145], ["Ga", 0.1671, 0.6667, 0.0541], ["Ga", 0.3341, 0.0004, 0.0539], ["Ga", 0.1648, 0.1643, 0.0532], ["Ga", 0.3348, 0.5014, 0.0537], ["Ga", 0.501, 0.8343, 0.0534], ["Ga", 0.5005, 0.3349, 0.0536], ["Ga", 0.6678, 0.6658, 0.053], ["Ga", 0.834, 0.9992, 0.0534], ["Ga", 0.6661, 0.1663, 0.0541], ["Ga", 0.8344, 0.5009, 0.0536], ["Ga", 0.0003, 0.835, 0.0528], ["Ga", 0.9997, 0.3332, 0.0543], ["N", 0.0, 0.5, 0.067], ["N", 0.1667, 0.8333, 0.067], ["N", 0.0, 0.0, 0.067], ["N", 0.1667, 0.3333, 0.067], ["N", 0.3333, 0.6667, 0.067], ["N", 0.3333, 0.1667, 0.067], ["N", 0.5, 0.5, 0.067], ["N", 0.6667, 0.8333, 0.067], ["N", 0.5, 0.0, 0.067], ["N", 0.6667, 0.3333, 0.067], ["N", 0.8333, 0.6667, 0.067], ["N", 0.8333, 0.1667, 0.067], ["Ga", 0.0, 0.5, 0.1075], ["Ga", 0.1667, 0.8333, 0.1075], ["Ga", 0.0, 0.0, 0.1075], ["Ga", 0.1667, 0.3333, 0.1075], ["Ga", 0.3333, 0.6667, 0.1075], ["Ga", 0.3333, 0.1667, 0.1075], ["Ga", 0.5, 0.5, 0.1075], ["Ga", 0.6667, 0.8333, 0.1075], ["Ga", 0.5, 0.0, 0.1075], ["Ga", 0.6667, 0.3333, 0.1075], ["Ga", 0.8333, 0.6667, 0.1075], ["Ga", 0.8333, 0.1667, 0.1075], ["N", 0.1667, 0.6667, 0.1208], ["N", 0.3333, 1.0, 0.1208], ["N", 0.1667, 0.1667, 0.1208], ["N", 0.3333, 0.5, 0.1208], ["N", 0.5, 0.8333, 0.1208], ["N", 0.5, 0.3333, 0.1208], ["N", 0.6667, 0.6667, 0.1208], ["N", 0.8333, 1.0, 0.1208], ["N", 0.6667, 0.1667, 0.1208], ["N", 0.8333, 0.5, 0.1208], ["N", 0.0, 0.8333, 0.1208], ["N", 1.0, 0.3333, 0.1208], ["Ga", 0.1667, 0.6667, 0.1613], ["Ga", 0.3333, 1.0, 0.1613], ["Ga", 0.1667, 0.1667, 0.1613], ["Ga", 0.3333, 0.5, 0.1613], ["Ga", 0.5, 0.8333, 0.1613], ["Ga", 0.5, 0.3333, 0.1613], ["Ga", 0.6667, 0.6667, 0.1613], ["Ga", 0.8333, 1.0, 0.1613], ["Ga", 0.6667, 0.1667, 0.1613], ["Ga", 0.8333, 0.5, 0.1613], ["Ga", 0.0, 0.8333, 0.1613], ["Ga", 1.0, 0.3333, 0.1613], ["N", 0.0, 0.5, 0.1745], ["N", 0.1667, 0.8333, 0.1745], ["N", 0.0, 0.0, 0.1745], ["N", 0.1667, 0.3333, 0.1745], ["N", 0.3333, 0.6667, 0.1745], ["N", 0.3333, 0.1667, 0.1745], ["N", 0.5, 0.5, 0.1745], ["N", 0.6667, 0.8333, 0.1745], ["N", 0.5, 0.0, 0.1745], ["N", 0.6667, 0.3333, 0.1745], ["N", 0.8333, 0.6667, 0.1745], ["N", 0.8333, 0.1667, 0.1745], ["Ga", 0.0, 0.5, 0.2151], ["Ga", 0.1667, 0.8333, 0.2151], ["Ga", 0.0, 0.0, 0.2151], ["Ga", 0.1667, 0.3333, 0.2151], ["Ga", 0.3333, 0.6667, 0.2151], ["Ga", 0.3333, 0.1667, 0.2151], ["Ga", 0.5, 0.5, 0.2151], ["Ga", 0.6667, 0.8333, 0.2151], ["Ga", 0.5, 0.0, 0.2151], ["Ga", 0.6667, 0.3333, 0.2151], ["Ga", 0.8333, 0.6667, 0.2151], ["Ga", 0.8333, 0.1667, 0.2151], ["N", 0.1667, 0.6667, 0.2283], ["N", 0.3333, 1.0, 0.2283], ["N", 0.1667, 0.1667, 0.2283], ["N", 0.3333, 0.5, 0.2283], ["N", 0.5, 0.8333, 0.2283], ["N", 0.5, 0.3333, 0.2283], ["N", 0.6667, 0.6667, 0.2283], ["N", 0.8333, 1.0, 0.2283], ["N", 0.6667, 0.1667, 0.2283], ["N", 0.8333, 0.5, 0.2283], ["N", 0.0, 0.8333, 0.2283], ["N", 1.0, 0.3333, 0.2283], ["H", 0.3333, 1.0, 0.2494], ["H", 0.1667, 0.1667, 0.2494], ["H", 0.3333, 0.5, 0.2494], ["H", 0.5, 0.8333, 0.2494], ["H", 0.6667, 0.6667, 0.2494], ["H", 0.6667, 0.1667, 0.2494], ["H", 0.8333, 0.5, 0.2494], ["H", 0.0, 0.8333, 0.2494], ["H", 1.0, 0.3333, 0.2494], ["O", 0.5221, 0.2365, 0.6703], ["O", 0.8778, 0.518, 0.7599], ["O", 0.2218, 0.2107, 0.8312], ["O", 0.5985, 0.807, 0.62], ["O", 0.201, 0.9787, 0.7503], ["O", 0.0963, 0.6918, 0.7301], ["Ge", 0.5227, 0.3403, 0.7943], ["Al", 0.9543, 0.8493, 0.671], ["O", 0.301, 0.9424, 0.9137], ["Al", 0.2121, 0.369, 0.8383], ["O", 0.1489, 0.3147, 0.8728], ["O", 0.8657, 0.1813, 0.8631], ["O", 0.3312, 0.9003, 0.7036], ["O", 0.7154, 0.0176, 0.6582], ["O", 0.2948, 0.4944, 0.9206], ["Ge", 0.5814, 0.3555, 0.8918], ["O", 0.8865, 0.6787, 0.6879], ["O", 0.8866, 0.6383, 0.6211], ["O", 0.633, 0.911, 0.7216], ["O", 0.1311, 0.3852, 0.8106], ["Ge", 0.8263, 0.8051, 0.9442], ["O", 0.9364, 0.9418, 0.8701], ["Ge", 0.8458, 0.5712, 0.8603], ["Al", 0.365, 0.6555, 0.751], ["O", 0.6828, 0.4514, 0.7105], ["O", 0.5079, 0.4709, 0.8918], ["Al", 0.3103, 0.1066, 0.9046], ["O", 0.8885, 0.1325, 0.7124], ["N", 0.0316, 0.5051, 0.9626], ["O", 0.9597, 0.3258, 0.7575], ["O", 0.207, 0.3423, 0.6172], ["N", 0.1784, 0.2, 0.7191], ["O", 0.4122, 0.1698, 0.8059], ["O", 0.3607, 0.6991, 0.9622], ["O", 0.857, 0.1766, 0.6188], ["O", 0.7195, 0.6306, 0.8562], ["Al", 0.0378, 0.5187, 0.7462], ["O", 0.3939, 0.652, 0.7145], ["N", 0.7225, 0.7199, 0.9143], ["Ge", 0.8795, 0.1048, 0.9391], ["Al", 0.3264, 0.3391, 0.9477], ["N", 0.0427, 0.1617, 0.6597], ["Al", 0.4891, 0.1556, 0.637], ["N", 0.9483, 0.9903, 0.9547], ["O", 0.2788, 0.2506, 0.9132], ["O", 0.6863, 0.3525, 0.7882], ["Al", 0.4638, 0.8473, 0.7116], ["O", 0.5226, 0.4727, 0.8126], ["Al", 0.1094, 0.6461, 0.8852], ["O", 0.4609, 0.7944, 0.6716], ["O", 0.1741, 0.8095, 0.6173], ["Al", 0.1093, 0.349, 0.7759], ["O", 0.2705, 0.4873, 0.6664], ["Ge", 0.8398, 0.0155, 0.8529], ["N", 0.5005, 0.2086, 0.9129], ["Al", 0.0756, 0.0975, 0.809], ["O", 0.371, 0.4898, 0.8552], ["Ge", 0.0394, 0.1339, 0.6957], ["N", 0.7752, 0.6732, 0.7862], ["Al", 0.8233, 0.5352, 0.7945], ["O", 0.4698, 0.5052, 0.9588], ["Ge", 0.7724, 0.7954, 0.8815], ["O", 0.7569, 0.013, 0.9138], ["Ge", 0.3541, 0.169, 0.8406], ["O", 0.9163, 0.936, 0.6976], ["O", 0.0517, 0.929, 0.8024], ["O", 0.4086, 0.9777, 0.6532], ["O", 0.7993, 0.1486, 0.965], ["O", 0.3608, 0.2023, 0.9619], ["Al", 0.1983, 0.4844, 0.6337], ["O", 0.2615, 0.7555, 0.867], ["Ge", 0.046, 0.6508, 0.6322], ["Al", 0.8742, 0.27, 0.7251], ["O", 0.6589, 0.3245, 0.9636], ["O", 0.3733, 0.8189, 0.748], ["O", 0.4722, 0.0136, 0.96], ["Ge", 0.0349, 0.6599, 0.9501], ["Ge", 0.516, 0.1863, 0.9492], ["O", 0.5446, 0.0253, 0.6153], ["Al", 0.2434, 0.8598, 0.7366], ["N", 0.8864, 0.6865, 0.9592], ["O", 0.1499, 0.6748, 0.9209], ["Ge", 0.6666, 0.2973, 0.6907], ["N", 0.8395, 0.8489, 0.6426], ["Al", 0.1187, 0.4289, 0.9423], ["O", 0.1383, 0.9471, 0.6682], ["Al", 0.7998, 0.9422, 0.7232], ["Ge", 0.4245, 0.6162, 0.6798], ["Ge", 0.628, 0.6213, 0.7622], ["O", 0.3122, 0.6406, 0.618], ["O", 0.0259, 0.0583, 0.614], ["O", 0.5565, 0.4219, 0.7583], ["Ge", 0.9837, 0.3021, 0.8865], ["O", 0.1815, 0.3377, 0.9641], ["Ge", 0.2471, 0.8737, 0.6697], ["Al", 0.5375, 0.5044, 0.8495], ["N", 0.6907, 0.2386, 0.7261], ["Al", 0.3333, 0.8268, 0.9394], ["O", 0.9704, 0.4499, 0.7124], ["O", 0.7006, 0.6945, 0.7301], ["O", 0.5296, 0.005, 0.8768], ["Al", 0.4938, 0.6806, 0.9428], ["N", 0.9971, 0.2743, 0.922], ["O", 0.6591, 0.7836, 0.9623], ["O", 0.4867, 0.6365, 0.7703], ["Al", 0.1763, 0.1807, 0.6327], ["O", 0.5092, 0.3219, 0.8547], ["N", 0.0137, 0.4712, 0.6226], ["Ge", 0.352, 0.9264, 0.8774], ["O", 0.1909, 0.8186, 0.9633], ["N", 0.9214, 0.9577, 0.753], ["O", 0.5896, 0.5516, 0.6181], ["Al", 0.0084, 0.6149, 0.6973], ["Al", 0.8311, 0.3149, 0.6343], ["O", 0.6659, 0.2909, 0.62], ["O", 0.7548, 0.4273, 0.8834], ["O", 0.88, 0.5381, 0.8271], ["Al", 0.7097, 0.6168, 0.6991], ["Ge", 0.3151, 0.4086, 0.8919], ["O", 0.81, 0.3351, 0.6697], ["Ge", 0.1174, 0.0789, 0.7468], ["O", 0.028, 0.4702, 0.8767], ["N", 0.6716, 0.8639, 0.8639], ["N", 0.5917, 0.6272, 0.6738], ["Ge", 0.8776, 0.0389, 0.641], ["O", 0.9088, 0.0555, 0.8193], ["O", 0.1949, 0.5257, 0.7598], ["N", 0.1234, 0.6845, 0.6671], ["O", 0.139, 0.1977, 0.7771], ["Ge", 0.9081, 0.8503, 0.7809], ["Ge", 0.7035, 0.3845, 0.7459], ["O", 0.4715, 0.8018, 0.9187], ["O", 0.3369, 0.1683, 0.6217], ["Ge", 0.663, 0.7014, 0.6392], ["Al", 0.6044, 0.9201, 0.8946], ["O", 0.9845, 0.6962, 0.8781], ["Ge", 0.5485, 0.9163, 0.6428], ["N", 0.2894, 0.0475, 0.8674]]}, "structure_after_r2scan": {"lattice_angstrom": [[9.567, 5.524, 0.0], [-9.567, 5.524, 0.0], [0.0, 0.0, 48.305]], "sites_fractional": [["Ga", 0.0014, 0.4932, 0.5816], ["Ga", 0.1685, 0.8313, 0.5803], ["Ga", 0.9987, 0.9989, 0.5787], ["Ga", 0.174, 0.3342, 0.5789], ["Ga", 0.3291, 0.6631, 0.5815], ["Ga", 0.3322, 0.167, 0.5812], ["Ga", 0.5098, 0.5084, 0.5827], ["Ga", 0.6571, 0.8301, 0.5804], ["Ga", 0.5035, 0.0009, 0.5781], ["Ga", 0.6657, 0.3297, 0.5815], ["Ga", 0.8405, 0.6643, 0.584], ["Ga", 0.8358, 0.1661, 0.5798], ["N", 0.163, 0.6618, 0.5669], ["N", 0.3345, 0.0018, 0.5679], ["N", 0.1698, 0.1662, 0.5663], ["N", 0.3418, 0.5025, 0.5674], ["N", 0.4942, 0.8299, 0.5668], ["N", 0.5011, 0.3352, 0.5692], ["N", 0.677, 0.6733, 0.5684], ["N", 0.8268, 0.9953, 0.5678], ["N", 0.6709, 0.1682, 0.5663], ["N", 0.8336, 0.4954, 0.5685], ["N", 0.0009, 0.8325, 0.568], ["N", 0.0043, 0.3307, 0.5671], ["Ga", 0.1661, 0.6656, 0.5271], ["Ga", 0.3328, 0.0003, 0.5271], ["Ga", 0.1678, 0.1671, 0.5265], ["Ga", 0.3355, 0.5011, 0.5273], ["Ga", 0.4987, 0.8321, 0.5267], ["Ga", 0.5003, 0.3341, 0.5279], ["Ga", 0.6689, 0.6677, 0.5278], ["Ga", 0.8317, 0.9991, 0.527], ["Ga", 0.6677, 0.1678, 0.5266], ["Ga", 0.8336, 0.4996, 0.5279], ["Ga", 0.9994, 0.832, 0.5275], ["Ga", 0.0007, 0.3338, 0.5269], ["N", 0.0, 0.5, 0.5138], ["N", 0.1667, 0.8333, 0.5138], ["N", 0.0, 0.0, 0.5138], ["N", 0.1667, 0.3333, 0.5138], ["N", 0.3333, 0.6667, 0.5138], ["N", 0.3333, 0.1667, 0.5138], ["N", 0.5, 0.5, 0.5138], ["N", 0.6667, 0.8333, 0.5138], ["N", 0.5, 0.0, 0.5138], ["N", 0.6667, 0.3333, 0.5138], ["N", 0.8333, 0.6667, 0.5138], ["N", 0.8333, 0.1667, 0.5138], ["Ga", 0.0, 0.5, 0.4733], ["Ga", 0.1667, 0.8333, 0.4733], ["Ga", 0.0, 0.0, 0.4733], ["Ga", 0.1667, 0.3333, 0.4733], ["Ga", 0.3333, 0.6667, 0.4733], ["Ga", 0.3333, 0.1667, 0.4733], ["Ga", 0.5, 0.5, 0.4733], ["Ga", 0.6667, 0.8333, 0.4733], ["Ga", 0.5, 0.0, 0.4733], ["Ga", 0.6667, 0.3333, 0.4733], ["Ga", 0.8333, 0.6667, 0.4733], ["Ga", 0.8333, 0.1667, 0.4733], ["N", 0.1667, 0.6667, 0.4601], ["N", 0.3333, 1.0, 0.4601], ["N", 0.1667, 0.1667, 0.4601], ["N", 0.3333, 0.5, 0.4601], ["N", 0.5, 0.8333, 0.4601], ["N", 0.5, 0.3333, 0.4601], ["N", 0.6667, 0.6667, 0.4601], ["N", 0.8333, 1.0, 0.4601], ["N", 0.6667, 0.1667, 0.4601], ["N", 0.8333, 0.5, 0.4601], ["N", 0.0, 0.8333, 0.4601], ["N", 1.0, 0.3333, 0.4601], ["Ga", 0.1667, 0.6667, 0.4195], ["Ga", 0.3333, 1.0, 0.4195], ["Ga", 0.1667, 0.1667, 0.4195], ["Ga", 0.3333, 0.5, 0.4195], ["Ga", 0.5, 0.8333, 0.4195], ["Ga", 0.5, 0.3333, 0.4195], ["Ga", 0.6667, 0.6667, 0.4195], ["Ga", 0.8333, 1.0, 0.4195], ["Ga", 0.6667, 0.1667, 0.4195], ["Ga", 0.8333, 0.5, 0.4195], ["Ga", 0.0, 0.8333, 0.4195], ["Ga", 1.0, 0.3333, 0.4195], ["N", 0.0, 0.5, 0.4063], ["N", 0.1667, 0.8333, 0.4063], ["N", 0.0, 0.0, 0.4063], ["N", 0.1667, 0.3333, 0.4063], ["N", 0.3333, 0.6667, 0.4063], ["N", 0.3333, 0.1667, 0.4063], ["N", 0.5, 0.5, 0.4063], ["N", 0.6667, 0.8333, 0.4063], ["N", 0.5, 0.0, 0.4063], ["N", 0.6667, 0.3333, 0.4063], ["N", 0.8333, 0.6667, 0.4063], ["N", 0.8333, 0.1667, 0.4063], ["Ga", 0.0, 0.5, 0.3658], ["Ga", 0.1667, 0.8333, 0.3658], ["Ga", 0.0, 0.0, 0.3658], ["Ga", 0.1667, 0.3333, 0.3658], ["Ga", 0.3333, 0.6667, 0.3658], ["Ga", 0.3333, 0.1667, 0.3658], ["Ga", 0.5, 0.5, 0.3658], ["Ga", 0.6667, 0.8333, 0.3658], ["Ga", 0.5, 0.0, 0.3658], ["Ga", 0.6667, 0.3333, 0.3658], ["Ga", 0.8333, 0.6667, 0.3658], ["Ga", 0.8333, 0.1667, 0.3658], ["N", 0.1667, 0.6667, 0.3525], ["N", 0.3333, 1.0, 0.3525], ["N", 0.1667, 0.1667, 0.3525], ["N", 0.3333, 0.5, 0.3525], ["N", 0.5, 0.8333, 0.3525], ["N", 0.5, 0.3333, 0.3525], ["N", 0.6667, 0.6667, 0.3525], ["N", 0.8333, 1.0, 0.3525], ["N", 0.6667, 0.1667, 0.3525], ["N", 0.8333, 0.5, 0.3525], ["N", 0.0, 0.8333, 0.3525], ["N", 1.0, 0.3333, 0.3525], ["H", 0.3333, 1.0, 0.3314], ["H", 0.1667, 0.1667, 0.3314], ["H", 0.3333, 0.5, 0.3314], ["H", 0.5, 0.8333, 0.3314], ["H", 0.6667, 0.6667, 0.3314], ["H", 0.6667, 0.1667, 0.3314], ["H", 0.8333, 0.5, 0.3314], ["H", 0.0, 0.8333, 0.3314], ["H", 1.0, 0.3333, 0.3314], ["Ga", 0.0001, 0.4949, 0.0005], ["Ga", 0.168, 0.8353, 0.0014], ["Ga", 0.9894, 0.9974, 0.995], ["Ga", 0.1644, 0.3332, 0.0027], ["Ga", 0.3294, 0.6702, 0.0006], ["Ga", 0.3314, 0.1691, 0.0015], ["Ga", 0.4989, 0.5043, 0.9982], ["Ga", 0.6655, 0.8307, 0.9996], ["Ga", 0.5005, 0.0034, 0.9993], ["Ga", 0.6673, 0.3354, 0.0012], ["Ga", 0.8395, 0.6655, 0.9985], ["Ga", 0.827, 0.1629, 0.0017], ["N", 0.1652, 0.6674, 0.0147], ["N", 0.3345, 0.0037, 0.0133], ["N", 0.16, 0.1612, 0.0121], ["N", 0.3335, 0.5039, 0.0133], ["N", 0.5015, 0.8375, 0.0126], ["N", 0.4982, 0.3383, 0.0131], ["N", 0.669, 0.6637, 0.0123], ["N", 0.8299, 0.9957, 0.0134], ["N", 0.6618, 0.1668, 0.0143], ["N", 0.8348, 0.4997, 0.0134], ["N", 0.0013, 0.8391, 0.0123], ["N", 0.9966, 0.3286, 0.0144], ["Ga", 0.1666, 0.6666, 0.0542], ["Ga", 0.3338, 0.0002, 0.0538], ["Ga", 0.1643, 0.1641, 0.0532], ["Ga", 0.3343, 0.5012, 0.0537], ["Ga", 0.501, 0.8346, 0.0534], ["Ga", 0.5002, 0.335, 0.0536], ["Ga", 0.6672, 0.6658, 0.053], ["Ga", 0.8335, 0.9989, 0.0534], ["Ga", 0.6656, 0.1663, 0.0541], ["Ga", 0.8339, 0.5007, 0.0536], ["Ga", 0.9998, 0.835, 0.0529], ["Ga", 0.9992, 0.333, 0.0543], ["N", 0.0, 0.5, 0.067], ["N", 0.1667, 0.8333, 0.067], ["N", 0.0, 0.0, 0.067], ["N", 0.1667, 0.3333, 0.067], ["N", 0.3333, 0.6667, 0.067], ["N", 0.3333, 0.1667, 0.067], ["N", 0.5, 0.5, 0.067], ["N", 0.6667, 0.8333, 0.067], ["N", 0.5, 0.0, 0.067], ["N", 0.6667, 0.3333, 0.067], ["N", 0.8333, 0.6667, 0.067], ["N", 0.8333, 0.1667, 0.067], ["Ga", 0.0, 0.5, 0.1075], ["Ga", 0.1667, 0.8333, 0.1075], ["Ga", 0.0, 0.0, 0.1075], ["Ga", 0.1667, 0.3333, 0.1075], ["Ga", 0.3333, 0.6667, 0.1075], ["Ga", 0.3333, 0.1667, 0.1075], ["Ga", 0.5, 0.5, 0.1075], ["Ga", 0.6667, 0.8333, 0.1075], ["Ga", 0.5, 0.0, 0.1075], ["Ga", 0.6667, 0.3333, 0.1075], ["Ga", 0.8333, 0.6667, 0.1075], ["Ga", 0.8333, 0.1667, 0.1075], ["N", 0.1667, 0.6667, 0.1208], ["N", 0.3333, 1.0, 0.1208], ["N", 0.1667, 0.1667, 0.1208], ["N", 0.3333, 0.5, 0.1208], ["N", 0.5, 0.8333, 0.1208], ["N", 0.5, 0.3333, 0.1208], ["N", 0.6667, 0.6667, 0.1208], ["N", 0.8333, 1.0, 0.1208], ["N", 0.6667, 0.1667, 0.1208], ["N", 0.8333, 0.5, 0.1208], ["N", 0.0, 0.8333, 0.1208], ["N", 1.0, 0.3333, 0.1208], ["Ga", 0.1667, 0.6667, 0.1613], ["Ga", 0.3333, 1.0, 0.1613], ["Ga", 0.1667, 0.1667, 0.1613], ["Ga", 0.3333, 0.5, 0.1613], ["Ga", 0.5, 0.8333, 0.1613], ["Ga", 0.5, 0.3333, 0.1613], ["Ga", 0.6667, 0.6667, 0.1613], ["Ga", 0.8333, 1.0, 0.1613], ["Ga", 0.6667, 0.1667, 0.1613], ["Ga", 0.8333, 0.5, 0.1613], ["Ga", 0.0, 0.8333, 0.1613], ["Ga", 1.0, 0.3333, 0.1613], ["N", 0.0, 0.5, 0.1745], ["N", 0.1667, 0.8333, 0.1745], ["N", 0.0, 0.0, 0.1745], ["N", 0.1667, 0.3333, 0.1745], ["N", 0.3333, 0.6667, 0.1745], ["N", 0.3333, 0.1667, 0.1745], ["N", 0.5, 0.5, 0.1745], ["N", 0.6667, 0.8333, 0.1745], ["N", 0.5, 0.0, 0.1745], ["N", 0.6667, 0.3333, 0.1745], ["N", 0.8333, 0.6667, 0.1745], ["N", 0.8333, 0.1667, 0.1745], ["Ga", 0.0, 0.5, 0.2151], ["Ga", 0.1667, 0.8333, 0.2151], ["Ga", 0.0, 0.0, 0.2151], ["Ga", 0.1667, 0.3333, 0.2151], ["Ga", 0.3333, 0.6667, 0.2151], ["Ga", 0.3333, 0.1667, 0.2151], ["Ga", 0.5, 0.5, 0.2151], ["Ga", 0.6667, 0.8333, 0.2151], ["Ga", 0.5, 0.0, 0.2151], ["Ga", 0.6667, 0.3333, 0.2151], ["Ga", 0.8333, 0.6667, 0.2151], ["Ga", 0.8333, 0.1667, 0.2151], ["N", 0.1667, 0.6667, 0.2283], ["N", 0.3333, 1.0, 0.2283], ["N", 0.1667, 0.1667, 0.2283], ["N", 0.3333, 0.5, 0.2283], ["N", 0.5, 0.8333, 0.2283], ["N", 0.5, 0.3333, 0.2283], ["N", 0.6667, 0.6667, 0.2283], ["N", 0.8333, 1.0, 0.2283], ["N", 0.6667, 0.1667, 0.2283], ["N", 0.8333, 0.5, 0.2283], ["N", 0.0, 0.8333, 0.2283], ["N", 1.0, 0.3333, 0.2283], ["H", 0.3333, 1.0, 0.2494], ["H", 0.1667, 0.1667, 0.2494], ["H", 0.3333, 0.5, 0.2494], ["H", 0.5, 0.8333, 0.2494], ["H", 0.6667, 0.6667, 0.2494], ["H", 0.6667, 0.1667, 0.2494], ["H", 0.8333, 0.5, 0.2494], ["H", 0.0, 0.8333, 0.2494], ["H", 1.0, 0.3333, 0.2494], ["O", 0.5056, 0.2404, 0.6696], ["O", 0.854, 0.5221, 0.7593], ["O", 0.1997, 0.2075, 0.8311], ["O", 0.5846, 0.8111, 0.6202], ["O", 0.1804, 0.9839, 0.7508], ["O", 0.076, 0.6971, 0.7307], ["Ge", 0.4985, 0.3394, 0.7937], ["Al", 0.9363, 0.8529, 0.6713], ["O", 0.2934, 0.9439, 0.9139], ["Al", 0.1918, 0.3671, 0.8387], ["O", 0.1311, 0.3094, 0.8733], ["O", 0.8462, 0.1781, 0.8639], ["O", 0.3105, 0.904, 0.7041], ["O", 0.6996, 0.02, 0.6583], ["O", 0.2769, 0.4912, 0.9208], ["Ge", 0.5656, 0.3572, 0.8911], ["O", 0.8663, 0.6835, 0.6887], ["O", 0.875, 0.6409, 0.621], ["O", 0.6129, 0.9173, 0.7214], ["O", 0.1086, 0.3828, 0.8113], ["Ge", 0.8172, 0.7991, 0.9437], ["O", 0.9218, 0.944, 0.8687], ["Ge", 0.8283, 0.5707, 0.8589], ["Al", 0.34, 0.6575, 0.7514], ["O", 0.6607, 0.4529, 0.7101], ["O", 0.4925, 0.473, 0.8918], ["Al", 0.2999, 0.1059, 0.9045], ["O", 0.8723, 0.1408, 0.712], ["N", 0.0241, 0.5033, 0.9623], ["O", 0.9366, 0.329, 0.7576], ["O", 0.1955, 0.3415, 0.6174], ["N", 0.16, 0.2033, 0.7193], ["O", 0.3899, 0.1689, 0.8055], ["O", 0.3533, 0.7017, 0.9628], ["O", 0.8429, 0.1757, 0.6187], ["O", 0.7017, 0.6298, 0.8555], ["Al", 0.0151, 0.5229, 0.7465], ["O", 0.3722, 0.6557, 0.7148], ["N", 0.7217, 0.7147, 0.9133], ["Ge", 0.8678, 0.0972, 0.9394], ["Al", 0.3167, 0.3365, 0.9476], ["N", 0.0269, 0.1644, 0.6594], ["Al", 0.4752, 0.1564, 0.6367], ["N", 0.9375, 0.9844, 0.9548], ["O", 0.2676, 0.2496, 0.9131], ["O", 0.663, 0.3543, 0.7873], ["Al", 0.4422, 0.8506, 0.7121], ["O", 0.4999, 0.4705, 0.8128], ["Al", 0.0926, 0.6434, 0.8849], ["O", 0.441, 0.7967, 0.6718], ["O", 0.1639, 0.8085, 0.6177], ["Al", 0.0842, 0.3513, 0.7765], ["O", 0.2493, 0.4882, 0.6674], ["Ge", 0.8203, 0.014, 0.8525], ["N", 0.4904, 0.2107, 0.9125], ["Al", 0.0525, 0.0979, 0.8087], ["O", 0.3509, 0.4893, 0.8555], ["Ge", 0.0231, 0.1395, 0.6954], ["N", 0.7479, 0.6739, 0.7861], ["Al", 0.7991, 0.5379, 0.7938], ["O", 0.4583, 0.5038, 0.9587], ["Ge", 0.7618, 0.7948, 0.8808], ["O", 0.7436, 0.0057, 0.9142], ["Ge", 0.333, 0.1661, 0.8404], ["O", 0.8973, 0.9418, 0.6975], ["O", 0.0249, 0.9282, 0.8017], ["O", 0.3931, 0.9817, 0.6541], ["O", 0.7859, 0.1381, 0.9656], ["O", 0.354, 0.2025, 0.9619], ["Al", 0.1842, 0.4822, 0.6338], ["O", 0.2463, 0.7525, 0.867], ["Ge", 0.0326, 0.6511, 0.6325], ["Al", 0.8535, 0.2752, 0.7249], ["O", 0.6518, 0.3227, 0.9634], ["O", 0.352, 0.8221, 0.7484], ["O", 0.4639, 0.0135, 0.9597], ["Ge", 0.0265, 0.6579, 0.9498], ["Ge", 0.5081, 0.1865, 0.9486], ["O", 0.5263, 0.0257, 0.6157], ["Al", 0.2236, 0.8653, 0.7372], ["N", 0.8784, 0.6837, 0.9594], ["O", 0.1356, 0.6786, 0.9202], ["Ge", 0.6481, 0.2997, 0.6904], ["N", 0.8221, 0.8507, 0.6429], ["Al", 0.1051, 0.4204, 0.9424], ["O", 0.1208, 0.9521, 0.6685], ["Al", 0.7808, 0.9519, 0.7225], ["Ge", 0.4045, 0.6194, 0.6802], ["Ge", 0.6001, 0.6196, 0.7622], ["O", 0.3013, 0.6375, 0.6182], ["O", 0.0136, 0.0567, 0.6142], ["O", 0.5289, 0.4204, 0.758], ["Ge", 0.9669, 0.2969, 0.887], ["O", 0.1706, 0.3314, 0.9642], ["Ge", 0.2298, 0.8785, 0.6699], ["Al", 0.518, 0.5055, 0.8494], ["N", 0.6694, 0.241, 0.7259], ["Al", 0.3253, 0.8291, 0.9397], ["O", 0.9494, 0.4556, 0.7127], ["O", 0.6723, 0.6911, 0.7303], ["O", 0.5159, 0.0019, 0.8772], ["Al", 0.482, 0.6796, 0.9435], ["N", 0.9815, 0.2668, 0.9223], ["O", 0.6502, 0.7787, 0.9619], ["O", 0.459, 0.6344, 0.7707], ["Al", 0.1622, 0.1792, 0.6328], ["O", 0.4849, 0.3204, 0.8549], ["N", 0.0024, 0.4717, 0.623], ["Ge", 0.3381, 0.9236, 0.8772], ["O", 0.1823, 0.8166, 0.9634], ["N", 0.8975, 0.9604, 0.7526], ["O", 0.5707, 0.5523, 0.6188], ["Al", 0.9885, 0.6212, 0.6979], ["Al", 0.8184, 0.3154, 0.6345], ["O", 0.6552, 0.2921, 0.6198], ["O", 0.7364, 0.4239, 0.8811], ["O", 0.8631, 0.5395, 0.8256], ["Al", 0.6878, 0.6189, 0.6993], ["Ge", 0.2984, 0.4069, 0.8919], ["O", 0.7924, 0.3345, 0.6698], ["Ge", 0.0945, 0.0819, 0.7468], ["O", 0.0123, 0.4659, 0.8778], ["N", 0.6555, 0.8601, 0.8642], ["N", 0.572, 0.6321, 0.6739], ["Ge", 0.8619, 0.0403, 0.6408], ["O", 0.8857, 0.0574, 0.8187], ["O", 0.1702, 0.5293, 0.7608], ["N", 0.1039, 0.6899, 0.6679], ["O", 0.1145, 0.1993, 0.777], ["Ge", 0.8803, 0.8513, 0.7804], ["Ge", 0.6795, 0.3862, 0.7455], ["O", 0.4601, 0.7986, 0.919], ["O", 0.3234, 0.1675, 0.6215], ["Ge", 0.645, 0.7034, 0.6393], ["Al", 0.5911, 0.9173, 0.8949], ["O", 0.9689, 0.6934, 0.8766], ["Ge", 0.5323, 0.9178, 0.6431], ["N", 0.276, 0.045, 0.8674]]}, "definitions": "The barrier for holes is the channel's valence edge less the insulator's, and that for electrons is the insulator's conduction edge less the channel's. By our own rule, the glass's valence edge passes over one filled level for every 20 anions, which in oxides usually puts it 0.2 to 0.7 eV under the highest, and with nitrogen can put it further. Its conduction edge passes over up to as many empty levels that are spread over fewer than ten atoms.", "run_times": ["r²SCAN and HSE06 on the channel's crystal (4 atoms): 11 s on 16 vCPUs (Intel Xeon).", "melt, quench and vibrations of the glass with PET-MAD, 6 runs (119 atoms): 2,036 to 2,453 s each on 4 vCPUs (AMD EPYC).", "r²SCAN relaxation of the glass in the DFT code, 6 runs (119 atoms): 156 to 549 s each on 16 vCPUs (AMD EPYC, Intel Xeon).", "levels of the glass in the DFT code, once with HSE06 and twice with dielectric-dependent PBE0, 6 runs (119 atoms): 254 to 769 s each on 16 vCPUs (AMD EPYC, Intel Xeon).", "melt and quench of the insulator on the channel with PET-MAD, 10 runs (306 atoms): 815 to 2,734 s each on 16 vCPUs (AMD EPYC, Intel Xeon).", "r²SCAN relaxation of the stack in the DFT code, 10 runs (396 atoms): 399 to 2,126 s each on 16 vCPUs (AMD EPYC, Intel Xeon)."]}